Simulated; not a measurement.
{"title": "A matched pair for the selective deposition of Ru: Ru(EtCp)₂, with no inhibitor, on NiAl(110) and on SiOCH", "precursor": "Ru(EtCp)₂ [bis(ethylcyclopentadienyl)ruthenium]", "co-reactant": "H₂ [hydrogen]", "series": ["Selective deposition: Ru(EtCp)₂ [bis(ethylcyclopentadienyl)ruthenium], with no inhibitor, on two surfaces. The first is each member in turn, and the second is methylated amorphous SiO₂ (a model of SiOCH), with 2.8 Si–CH₃ and 1.4 OH per nm²"], "method": "Plane-wave PAW DFT, on periodic slabs. Learned potentials quenched any glass and proposed the poses and paths, and r²SCAN+rVV10 refined the lowest, so it gives the structures, bond lengths and charges. The other functionals' energies are single points on those structures, with hybrids only where the slab has a gap. A lower pose or path may exist, and only a few sorts of first reaction were searched.", "known_errors": "Such calculations failed our test of whether they predict a measured selectivity. A kinetic rule, which we fixed beforehand, turned their energies into a call of growth on one surface, on the other, or with no selectivity. It was right for 22 of 50 published cases (44%), where always saying “no selectivity” is right for 25. Of the 25 selective cases it got 6 and had 3 backwards, and it called 9 of the other 25 selective. Where all the functionals agreed it was right for 19 of 38. On 24 further cases it got 11, as does that same guess. This tests the slabs, the energies and that rule together, and says nothing of any one energy's accuracy. The simpler comparisons of rates that are given here weren't tested themselves, and neither they nor the methods' agreement should be read as a forecast of whether or where a film grows. Each surface is one small, ideal patch, which is taken to stay as it is. A rate is that of the most reactive site that was found, however scarce, so a face with few such sites can seem as reactive as one with many. Steps, grain boundaries, dirt, later reactions, the precursor's decomposition in the gas and the growth of nuclei are left out, so a ratio of first steps' rates isn't a film's selectivity. This method's transition states missed our check against measurements: r²SCAN+rVV10 put 18 of 19, mostly of small molecules on silicon and metals, lower against the gas than experiments do, and was off by 0.38 eV on average (76% of their mean size, or 3.7 decades in a rate at 250 °C), and rev-vdW-DF2 by 0.30 eV (59%). A second check judged r²SCAN+rVV10's mean errors by pass marks that we fixed beforehand. Its measurements are mostly of small molecules, and its desorptions mostly of weakly bound ones, near 200 K. The 55 free-energy barriers to desorption from metals were 22% off, mostly too high, which passes, but is no better than guessing one value for all (rev-vdW-DF2 was 30% off, mostly too low, and misses). Without Au and Ag r²SCAN+rVV10's error is 32%, which would miss. The 31 on bare oxides and graphite were 18% off, which passes (rev-vdW-DF2 was 29% off, and misses). The 20 prefactors of desorption were 1.5 decades off, mostly too high, which only just passes, but is no better than guessing one value for all. The 16 free-energy barriers to a first reaction on metals were 26% off, mostly too low, which misses (rev-vdW-DF2 was 26% off, mostly too low, and misses). The 14 free-energy barriers to a layer's decomposition on metals were 51% off, mostly too high, which misses, and is no better than guessing one value for all (rev-vdW-DF2 was 50% off, and misses). The worst was four times too high, in a perfect layer that left its fragments no free site, and 3 more layers gave no value. The 10 chances that a precursor reacts at a collision were 4.2 decades off, too high in 8, which misses, and is no better than guessing one value for all (rev-vdW-DF2 was 4.0 decades off, too high in 8, and misses). About half of those references are our estimates from the dose that saturates a face, whereas the calculation is for its best site. The 12 chances that H₂ or CH₄ reacts at a collision with a metal were 1.6 decades off, too high in 12, which passes (rev-vdW-DF2 was 1.0 decades off, too high in 10, and passes). The 43 full layers' densities were 27% off, which misses. On metals the outcome was right for 42 of 43 molecules that react on heating, and 18 of 27 that leave whole, which misses. Another 5 of its slowest cases hadn't ended. No rate was checked for a precursor of Mo, Ru or Hf, on a native oxide, or for any precursor on a layer. The SiOCH slab may not be in its lowest form. ", "definitions": "Energies are electronic ones, in eV, with no zero-point term. A binding energy, a top and a reaction energy count from the surface and the molecule apart, and are negative where they lie lower. A reaction's top is its highest saddle, or what stands in for one, and its products may lie higher still. Its barrier is that top above the whole molecule's bound state, as it's given. No barrier was searched between that state and the gas or a path's start, so the desorption barrier is taken as the binding's size. A reaction's values are those of the site where its path was followed, and its product may lie lower at another. A table of the fastest reaction's rates takes each method's own fastest at each temperature. A star marks what is bound to the surface, and ·H a molecule or ligand that has taken up a hydrogen.", "rates": {"about": "Rates are by transition-state theory, from each named method's energies on r²SCAN+rVV10's structures, with a value for each temperature. The spread is the range of the methods' logarithms. rev-vdW-DF2 and optB88-vdW are close kin, so their agreement shows little. Gases are ideal, with their translation, rigid rotation, symmetry number and spin. Calculated vibrations are r²SCAN+rVV10's harmonic ones, of the whole molecule and of the surface's light atoms that it engages. A small imaginary one counts as real, and any under 50 cm⁻¹ is raised to that. Estimated vibrations come from a rule of ours, which turns a gas's rigid motions into soft vibrations and is fitted to calculated ones, so their prefactors are only typical ones. On 919 calculated states, most of them outside that fit, it misses the free energy's thermal part by 12% on average (about 13-fold in a rate at 280 °C), and by far more with bulky ligands, so it's shifted to match a like calculated state where there is one. Every site is taken to cover 0.2 nm², to match the calculated one, to ignore its neighbours and to trap each molecule that strikes it while it's empty. Desorption follows from that by detailed balance. “At once” marks a constant over kT/h, about 10¹³ s⁻¹, where this theory fails and no spread is given. A reaction's rate is how fast an unreacted site is converted for good, if that were its only reaction. A product can fall back until its by-product leaves, or until a further step uses it up, which is assumed to take a second. Only the time that a site spends unreacted is counted, so a rate can exceed that step's. An H atom that splits off an arriving molecule on a metal is assumed not to return. The rate includes the wait for a molecule, so it can't exceed the collisions, and methods that all reach that limit may still differ on the barrier. Tunnelling, other conformers and a weakly bound molecule's free gliding are left out, so the spread isn't the whole error. These are single steps on an ideal face, and not rates of growth.", "celsius": [150, 250, 350], "pressures_Pa": {"precursor": 10, "co-reactant": 100}}, "surfaces": {"NiAl(110)": {"is": "bare NiAl(110)", "work_function_eV": {"r²SCAN+rVV10": 4.87}}, "SiOCH": {"is": "methylated amorphous SiO₂ (a model of SiOCH), with 2.8 Si–CH₃ and 1.4 OH per nm²", "note": "This is one patch of 1.5 nm² of one glass, whose sites differ from each other and from other patches'. It has strained small rings, and hollows about 5 Å deep. Its methyls are all on top, where a real low-k film also has them inside, and often pores.", "slab's_band_edges_from_the_vacuum_eV": {"r²SCAN+rVV10": {"highest_filled": -7.73, "lowest_empty": -1.43}, "HSE06-D3(BJ)": {"highest_filled": -8.57, "lowest_empty": -1.24}}}}, "precursor_on_the_clean_surfaces": {"NiAl(110)": {"cell": "0.92 nm², 64 atoms before the gas, 3×3 k-points and 510 eV", "doubts": ["Some of these results are doubtful; see the notes after them."], "whole_molecule": {"held_by": "no bond or hydrogen bond, going by distances", "shortest_distances_Å": {"its H to the face's Ni": 2.37}, "bader_charge_of_the_bound_molecule_e": -0.06, "binding_energy_eV": {"r²SCAN+rVV10": -0.92, "rev-vdW-DF2": -0.86, "optB88-vdW": -1.09, "spread": "0.23 eV (25%)"}, "vibrations": "calculated", "desorption": {"log10_prefactor_per_second_at_250_C": 16.9, "log10_rate_constant_per_second": {"r²SCAN+rVV10": [6.8, 8.8, 10.1], "rev-vdW-DF2": [7.6, 9.4, 10.6], "optB88-vdW": [4.9, 7.2, 8.7], "spread": [2.7, 2.2, 1.9]}}}, "fastest_reaction_by_r²SCAN+rVV10_at_250_C": {"equation": "Ru(EtCp)₂ → C₁₄H₁₇Ru* + H*, by C–H scission", "doubts": ["Some of these results are doubtful; see the notes after them."], "sort": "scission of one of its C–H bonds", "lengths_at_its_top_Å": {"C–H, parting": 1.69}, "bader_charge_of_the_gas's_atoms_at_its_end_e": -0.86, "barrier_eV": {"r²SCAN+rVV10": 0.77, "rev-vdW-DF2": 0.88, "optB88-vdW": 1.04, "spread": "0.27 eV (35%)"}, "top_eV": {"r²SCAN+rVV10": -0.16, "rev-vdW-DF2": 0.02, "optB88-vdW": -0.05, "spread": "0.18 eV (112%)"}, "reaction_energy_eV": {"r²SCAN+rVV10": -0.88, "rev-vdW-DF2": -0.64, "optB88-vdW": -0.71, "spread": "0.24 eV (27%)"}, "vibrations": "calculated", "log10_prefactor_per_second_at_250_C": 12.7, "notes_on_the_results": {"doubts": ["By r²SCAN+rVV10 at 250 °C its H could return within a second, so its rate holds only if that H is carried off.", "On its path the molecule comes near its periodic image, so the values include that contact.", "Its reaction energy is that of a lower form of the product, to which no way was calculated."]}}, "log10_rate_of_the_fastest_reaction_per_site_per_second": {"r²SCAN+rVV10": [2.6, 2.0, 1.6], "rev-vdW-DF2": [0.4, 0.3, 0.2], "optB88-vdW": [1.2, 0.9, 0.7], "spread": [2.2, 1.7, 1.4]}, "other_reactions": [{"equation": "Ru(EtCp)₂ → Ru(EtCp)* + EtCp*", "doubts": ["Some of these results are doubtful; see the notes after them."], "r²SCAN+rVV10": {"top_eV": 1.05, "reaction_energy_eV": -0.51}, "notes_on_the_results": {"doubts": ["On its path the molecule comes near its periodic image, so the values include that contact.", "A path with a saddle 0.41 eV lower was passed over, for its poorer product or its other stages.", "Its reaction energy is that of a lower form of the product, to which no way was calculated."]}}], "notes_on_the_results": {"doubts": ["The bound molecule comes within 2.9 Å of its periodic image, so its energy includes that contact."]}}, "SiOCH": {"cell": "1.45 nm², 109 atoms before the gas, 1×1 k-points and 540 eV", "whole_molecule": {"held_by": "no bond or hydrogen bond, going by distances", "shortest_distances_Å": {"its C to the face's H": 2.1}, "bader_charge_of_the_bound_molecule_e": 0.03, "binding_energy_eV": {"r²SCAN+rVV10": -0.84, "rev-vdW-DF2": -0.77, "optB88-vdW": -1.1, "HSE06-D3(BJ)": -0.97, "ωB97M-V": -0.9, "spread": "0.33 eV (39%)"}, "vibrations": "calculated", "desorption": {"log10_prefactor_per_second_at_250_C": 17.3, "log10_rate_constant_per_second": {"r²SCAN+rVV10": [8.6, 10.3, 11.4], "rev-vdW-DF2": [9.3, 10.9, 11.9], "optB88-vdW": [5.5, 7.8, 9.3], "HSE06-D3(BJ)": [7.0, 9.0, 10.3], "ωB97M-V": [7.8, 9.6, 10.8], "spread": [3.8, 3.1, 2.6]}}}, "fastest_reaction_by_r²SCAN+rVV10_at_250_C": {"equation": "O–H* + Ru(EtCp)₂ → O–Ru(EtCp)* + EtCpH", "doubts": ["Some of these results are doubtful; see the notes after them."], "sort": "exchange of its EtCp with the face's O–H", "lengths_at_its_top_Å": {"O–H, parting": 1.24, "H–C, forming": 1.35, "Ru–O, forming": 2.17}, "barrier_eV": {"r²SCAN+rVV10": 2.02, "rev-vdW-DF2": 1.98, "optB88-vdW": 1.91, "HSE06-D3(BJ)": 2.21, "ωB97M-V": 2.35, "spread": "0.44 eV (22%)"}, "top_eV": {"r²SCAN+rVV10": 1.18, "rev-vdW-DF2": 1.2, "optB88-vdW": 0.81, "HSE06-D3(BJ)": 1.24, "ωB97M-V": 1.44, "spread": "0.63 eV (53%)"}, "reaction_energy_with_the_by_product_in_the_gas_eV": {"r²SCAN+rVV10": 1.98, "rev-vdW-DF2": 1.89, "optB88-vdW": 1.57, "HSE06-D3(BJ)": 1.96, "ωB97M-V": 2.02, "spread": "0.45 eV (23%)"}, "desorption_barrier_of_the_by_product_eV": {"r²SCAN+rVV10": 1.73, "rev-vdW-DF2": 1.62, "optB88-vdW": 1.71, "HSE06-D3(BJ)": 1.57, "ωB97M-V": 1.57, "spread": "0.16 eV (9%)"}, "vibrations": "calculated", "log10_prefactor_per_second_at_250_C": 12.2, "notes_on_the_results": {"doubts": ["A stretch of its way has no located saddle, and a higher one may lie there."]}}, "log10_rate_of_the_fastest_reaction_per_site_per_second": {"r²SCAN+rVV10": [-18.6, -14.5, -11.5], "rev-vdW-DF2": [-17.8, -13.6, -10.9], "optB88-vdW": [-13.9, -10.6, -8.3], "HSE06-D3(BJ)": [-18.7, -14.3, -11.4], "ωB97M-V": [-19.5, -15.1, -12.5], "spread": [5.6, 4.5, 4.2]}}}, "co_reactant_on_the_clean_surface": {"NiAl(110)": {"cell": "0.92 nm², 64 atoms before the gas, 3×3 k-points and 510 eV", "whole_molecule": {"held_by": "2 bonds between its H and the face's Ni", "shortest_distances_Å": {"its H to the face's Ni": 1.59}, "its_most_stretched_bond": "H–H, by 18%", "bader_charge_of_the_bound_molecule_e": -0.07, "binding_energy_eV": {"r²SCAN+rVV10": -0.08, "rev-vdW-DF2": 0.09, "optB88-vdW": 0.17, "spread": "0.25 eV"}, "vibrations": "calculated", "desorption": {"log10_rate_constant_per_second": {"r²SCAN+rVV10": ["at once", "at once", "at once"], "rev-vdW-DF2": ["at once", "at once", "at once"], "optB88-vdW": ["at once", "at once", "at once"]}}}, "fastest_reaction_by_r²SCAN+rVV10_at_250_C": {"equation": "H₂ → H* + H*", "doubts": ["Some of these results are doubtful; see the notes after them."], "sort": "scission of its H–H bond", "lengths_at_its_top_Å": {"H–H, parting": 1.21}, "bader_charge_of_the_gas's_atoms_at_its_end_e": -0.9, "barrier_eV": {"r²SCAN+rVV10": 0.07, "rev-vdW-DF2": 0.11, "optB88-vdW": 0.14, "spread": "0.07 eV"}, "top_eV": {"r²SCAN+rVV10": -0.01, "rev-vdW-DF2": 0.2, "optB88-vdW": 0.31, "spread": "0.32 eV"}, "reaction_energy_eV": {"r²SCAN+rVV10": -0.85, "rev-vdW-DF2": -0.57, "optB88-vdW": -0.46, "spread": "0.39 eV (46%)"}, "vibrations": "calculated", "log10_prefactor_per_second_at_250_C": 12.9, "notes_on_the_results": {"doubts": ["By r²SCAN+rVV10 at 250 °C its H could return within a second, so its rate holds only if that H is carried off.", "Its reaction energy is that of a lower form of the product, to which no way was calculated."]}}, "log10_rate_of_the_fastest_reaction_per_site_per_second": {"r²SCAN+rVV10": [4.6, 4.6, 4.6], "rev-vdW-DF2": [2.1, 2.5, 2.8], "optB88-vdW": [0.8, 1.5, 2.0], "spread": [3.8, 3.1, 2.6]}}}, "co_reactant_on_what_the_precursor_leaves_at_250_C": {"SiOCH": {"the_fragment": "It's the product of O–H* + Ru(EtCp)₂ → O–Ru(EtCp)* + EtCpH. The fragment is taken as given. By r²SCAN+rVV10 at 250 °C and 10 Pa it forms at 10^-14.5 s⁻¹ for each site. That first reaction has doubts of its own. An atom that is called the face's may be the fragment's.", "cell": "1.45 nm², 125 atoms before the gas, 1×1 k-points and 540 eV", "whole_molecule": {"held_by": "2 bonds between its H and the face's Ru", "shortest_distances_Å": {"its H to the face's Ru": 1.72}, "its_most_stretched_bond": "H–H, by 15%", "bader_charge_of_the_bound_molecule_e": -0.03, "binding_energy_eV": {"r²SCAN+rVV10": -0.53, "rev-vdW-DF2": -0.43, "optB88-vdW": -0.41, "HSE06-D3(BJ)": -0.53, "ωB97M-V": -0.49, "spread": "0.12 eV (23%)"}, "vibrations": "calculated", "desorption": {"log10_prefactor_per_second_at_250_C": 15.3, "log10_rate_constant_per_second": {"r²SCAN+rVV10": [10.1, 11.1, 11.8], "rev-vdW-DF2": [11.3, 12.1, 12.6], "optB88-vdW": [11.5, 12.2, 12.7], "HSE06-D3(BJ)": [10.1, 11.1, 11.8], "ωB97M-V": [10.6, 11.5, 12.1], "spread": [1.4, 1.1, 0.9]}}}, "fastest_reaction_by_r²SCAN+rVV10_at_250_C": {"equation": "Ru(EtCp)* + H₂ → RuH* + EtCpH", "doubts": ["Some of these results are doubtful; see the notes after them."], "sort": "transfer of its hydrogen to the fragment's EtCp", "lengths_at_its_top_Å": {"H–H, parting": 2.02, "H–C, forming": 1.5, "Ru–H, forming": 1.54}, "reaction_energy_with_the_by_product_in_the_gas_eV": {"r²SCAN+rVV10": 3.14, "rev-vdW-DF2": 3.48, "optB88-vdW": 3.49, "HSE06-D3(BJ)": 3.05, "ωB97M-V": 3.08, "spread": "0.44 eV (14%)"}, "the_same_with_the_product_settled_to_a_lower_form_which_the_rates_do_not_use_eV": {"r²SCAN+rVV10": 3.03, "rev-vdW-DF2": 3.35, "optB88-vdW": 3.36, "HSE06-D3(BJ)": 2.93, "ωB97M-V": 2.91, "spread": "0.45 eV (15%)"}, "desorption_barrier_of_the_by_product_eV": {"r²SCAN+rVV10": 3.23, "rev-vdW-DF2": 3.51, "optB88-vdW": 3.51, "HSE06-D3(BJ)": 3.06, "ωB97M-V": 2.91, "spread": "0.60 eV (19%)"}, "vibrations": "calculated", "log10_prefactor_per_second_at_250_C": 13.3, "notes_on_the_results": {"doubts": ["By r²SCAN+rVV10 at 250 °C its product mostly falls back, so its rate rests on the assumed further step, and would be higher if that is quicker.", "Another proposed path, which might be lower, came to nothing in DFT.", "The total spin changes on its way, and that crossing wasn't calculated."]}}, "other_reactions": [{"equation": "Ru(EtCp)* + H₂ → RuH(EtCp)* + H*, with that H on an atom that held the fragment", "doubts": ["Some of these results are doubtful; see the notes after them."], "r²SCAN+rVV10": {"reaction_energy_eV": 0.22}, "notes_on_the_results": {"doubts": ["At 250 °C its product mostly falls back.", "Its reaction energy is that of a lower form of the product, to which no way was calculated."]}}]}}, "comparison": {"about": "These are calculated steps on ideal slabs, and no forecast of whether or where a film grows, even where the methods agree. A rule that we built on such steps called 22 of 50 published cases of selective deposition rightly (44%), where always saying “no selectivity” gets 25. What follows comes from the same states as the rates above. The precursor's uptake is how often an empty site gains it for at least a second. Where the bound molecule stays that long, every collision is assumed to count, less any that a calculated saddle before that state turns back. Otherwise it's the collisions times the chance of its likeliest reaction that leaves its central atom there. It has a range where a product can fall back or carry that atom off, or where the whole molecule, if it ignored its neighbours, would fill most sites but leaves within a second, as the further step that uses that state up takes a second or no time. Where r²SCAN+rVV10 has a by-product leave within that second, its calculated exit is the further step, and gives no range.", "log10_of_the_precursor's_uptake_on_NiAl(110)_over_that_on_SiOCH": {"r²SCAN+rVV10": ["17.2 to 21.2", 16.5, 13.2], "rev-vdW-DF2": ["15.3 to 18.3", 13.9, 11.1], "optB88-vdW": ["11.5 to 15.2", 11.5, 9.0], "spread": [6.0, 5.0, 4.2]}, "at_250_C": "By r²SCAN+rVV10, on NiAl(110) the precursor is taken up by reacting (Ru(EtCp)₂ → C₁₄H₁₇Ru* + H*, by C–H scission), at about 10^2 s⁻¹. On NiAl(110) that holds only if the H that it loses doesn't return. On SiOCH the precursor is taken up by reacting (O–H* + Ru(EtCp)₂ → O–Ru(EtCp)* + EtCpH), at under 10^-10 s⁻¹. On SiOCH part of that reaction's way has no calculated top, so the rate may be too high. Its calculated uptake is at least tenfold faster on NiAl(110) by all 3 methods."}, "run_times": {"about": "Measured hours of all the calculations that this pair draws on, most of which other records share. A card is a GPU.", "programs": ["dft", "dft", "PET-MAD-S 1.6.0", "dft-python", "simple-dftd3 1.7"], "r²SCAN+rVV10": {"core_hours": 706.91, "card_hours": 0.04}, "rev-vdW-DF2": {"core_hours": 38.5}, "optB88-vdW": {"core_hours": 47.05}, "HSE06-D3(BJ)": {"core_hours": 10.07, "card_hours": 0.12}, "ωB97M-V": {"core_hours": 32.08, "card_hours": 0.28}, "searches, and other runs": {"core_hours": 206.22, "card_hours": 0.1}}}